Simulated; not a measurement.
{"formula": "ZrCrMn", "space_group": "Imma", "property": "orbital make-up of the electronic states", "method": {"name": "r²SCAN, with Löwdin's projections of the states", "program": "our DFT code", "known_error": "In our tests on 61 crystals, our DFT code and VASP agreed within 0.05 eV on a centre and 1 point on a share nine times in ten, but another choice of orbitals often changes a share by 10 to 60% of itself, and typically moves a centre by 0.1 eV, or by 0.3 for an early metal's d and 0.7 for a metal's p."}, "notes": ["Our DFT code projects the states on free atoms' orbitals, made orthogonal by Löwdin's method, and our own script averages over energy, so counts and shares are approximate.", "A shell's centre is the mean energy of the middle 80% of its filled states, over all its element's atoms, and its marks are the means around their 10% and 90% points. Its count includes its share of the bonds, so a formally empty shell has one too.", "Energies are from the Fermi level, and states are counted down to −12 eV, or −17 for Zr 4d and Cr 3d. A shell may have gaps between its marks, so its centre is a mean and needn't be a level. Weight in a distant band can pull a mark far out, and the centre too.", "Densities of states are of both spins, and are converged to about 5%, except beside narrow peaks and in dips. Those at the Fermi level are averaged over about 0.1 eV, so beside a steep edge they take in its tail.", "The rest of the states lies in shells that aren't named, such as most elements' outer s, or in no orbital, as between the atoms. Most metals' empty p shells aren't projected on, so their neighbours' counts and shares take in part of that weight.", "The remaining notes are on the crystal's structure and ground state.", "r²SCAN puts the magnetic metals Cr, Fe and Co too low in energy beside many of their compounds, so one that has been made can seem unstable, most of all where that element is among its competing phases.", "r²SCAN can give a metal moments that are too large, or that the real one lacks, and can choose the wrong order.", "r²SCAN's large moments on Cr or Mn made several metals' volumes over 5% too large in our tests."], "structure": {"cell": {"a": 5.367, "b": 5.243, "c": 7.054}, "sites": [["Zr", "4e", 0, 0.25, 0.6254], ["Cr", "4c", 0.25, 0.25, 0.25], ["Mn", "4a", 0, 0, 0]], "relaxed_in": "r²SCAN", "starting_structure": "a calculated one from the Alexandria database"}, "values": {"filled_shells": {"Zr 4d": {"electrons_per_atom": 3.2, "centre_eV": -1.76, "lower_mark_eV": -3.8, "upper_mark_eV": -0.4}, "Cr 3d": {"electrons_per_atom": 5.0, "centre_eV": -2.1, "lower_mark_eV": -3.5, "upper_mark_eV": -0.7}, "Mn 3d": {"electrons_per_atom": 5.7, "centre_eV": -2.7, "lower_mark_eV": -3.8, "upper_mark_eV": -1.0}}, "states_at_the_fermi_level_per_eV_per_atom": 0.86, "mean_states_per_eV_per_atom_in_ranges_from_the_fermi_level": {"−1.5 to 0 eV": 1.05, "−0.3 to 0 eV": 0.76, "0 to 0.3 eV": 0.85, "0 to 1.5 eV": 1.12}, "shares_at_the_fermi_level_percent": {"Zr 4d": 36, "Mn 3d": 25, "Cr 3d": 21, "the rest": 17}, "states_at_the_fermi_level_per_eV_per_atom_of_its_element": {"Zr 4d": 0.93, "Cr 3d": 0.55, "Mn 3d": 0.66}}, "ground_state": {"method": "r²SCAN", "program": "our DFT code", "energy_above_hull_meV_per_atom": 48, "magnetic_order": "ferrimagnetic"}, "notes_on_the_results": {"notes": ["Within 1.5 eV of the Fermi level the density of states, per eV and atom and averaged over about 0.1 eV, is highest (1.65) at +0.80 eV. Within 1.5 eV of the Fermi level it is lowest (0.58) at +0.40 eV."]}, "run_times": {"this_property": ["Our DFT code, r²SCAN single point with density of states (6 atoms, 10×10×10 k-mesh, 18×18×18 k-mesh for the density of states, spin-polarised): 54 s on 16 vCPUs (AMD EPYC)."]}}